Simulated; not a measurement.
{"material": "amorphous In₂O₃", "defect": "interstitial N", "method": "These results are calculated by density functional theory, in the hybrid HSE06 unless a key names another functional. The film is modelled by 6 periodic cells, with no surface, which were chosen from 8 for a low energy and a wide gap. First the learned potential PET-MAD-S 1.6 quenched them from the melt at about 60 K/ps, with springs to keep hot anions from pairing. r²SCAN then aged each by keeping whichever of over 100 local disturbances lowered it, and r²SCAN+rVV10 relaxed it to zero stress. Plain r²SCAN then relaxed its atoms once more. Each site is a random hollow of a cell. The film only relaxes about the defect, and isn't melted or annealed with it, so an impurity that was there during growth may be bonded otherwise. The search can move the defect by a bond or more, and to another place at each charge. Our plane-wave PAW DFT code relaxed each charge at fixed volume and spin, first in r²SCAN (500 eV) from distorted starts and from the neighbouring charges' structures, and then in HSE06 (450 eV) from the best of those, at the k-point (¼, ¼, ¼), with Γ too for the band edges. Spin–orbit coupling and zero-point motion are left out. Charged cells have Kumagai and Oba's correction, and vertical levels that of Gake et al., both in our own code, with the film's dielectric constants from perturbation theory in r²SCAN, at Γ in one to three of its cells.", "known_error": "In our tests, mostly on vacancies, H and main-group guests in oxides and nitrides, a site's thermodynamic level in HSE06 moved by 0.05 eV in VASP at the same structures (root mean square), by 0.2 in a cell four times as large, and by 0.2 with 60% more starts, which moved a mean of six sites by 0.1. Most hardly moved, and a few by 1 eV or more. Those starts moved HSE06's vertical levels by 0.4 eV, and formation energies in both HSE06 and r²SCAN by 0.2, apart from two sites in Si₃N₄. Where we compared them, HSE06's gaps of such cells lay from about 1.5 eV under measured ones (SiO₂ and AlN) to about 1 over (Nb₂O₅), so whether a level near an edge is in a real film's gap isn't settled.", "check_against_measurements": "In HSE06, eleven vertical levels in amorphous oxides were 0.9 eV from measured absorption, photoemission and detrapping energies (root mean square), which misses our bar of 0.6, though an absorption also has the attraction that these leave out. The error in a change was 1.2 eV, against 2.1 for predicting none. HSE06's thermodynamic levels in two silicate glasses failed against redox potentials in melts: under 80% of pairs were in order, and changes were worse than predicting none. A melt compensates each charge and these cells don't, and the errors follow the defect's charge, by about 1 eV for each unit.", "definitions": "A level is the Fermi level at which two relaxed charges are equal in energy, whatever barrier lies between them. A vertical level keeps the atoms of its first charge, and has no attraction between electron and hole. Each method's edges are its own highest filled and lowest empty levels of the same cell with nothing added. They can be tail states, and they and the film's own traps can lie on the miscoordinated atoms that a fast quench leaves. U is the level at which a charge gains an electron less that at which it loses one. It is given only at sites where every carrier is on or beside the defect, so its mean needn't be the difference of the mean levels. A carrier counts as spread if under about half of it lies in a sphere of 15 atoms' volume. So small a cell can't hold a shallow, hydrogen-like state. A state with no unpaired electron is spin-restricted. Each method has its own state of each charge, which is the lowest that it found, except that one with a spread carrier has to be 0.7 eV lower to count, and one with a carrier trapped elsewhere 0.5 eV. Charges that weren't tried can be lower, as the film itself can trap further carriers. A bond is any contact within 0.45 Å of the covalent radii's sum that no third atom bridges at over 80°. Formation energies have the Fermi level at the method's own valence edge, and exchange atoms with N₂ molecules. They leave out what the glass itself gained, where undoing the defect shows a gain.", "charges_tried": ["+1", "0", "−1", "−2", "−3"], "sites": 5, "further_sites_left_out_as_their_cells_began_to_crystallise_in_the_search": ["site 3 of 6"], "levels": [{"charges": "+1/0", "above_valence_edge_in_hse06_ev": {"mean": 2.44, "standard_deviation": 0.2, "sites": 5}, "below_conduction_edge_in_hse06_ev": {"mean": -0.34, "standard_deviation": 0.21, "sites": 5}, "above_valence_edge_by_site_in_hse06_ev": [2.39, 2.5, 2.75, 2.31, 2.24], "above_valence_edge_in_r2scan_ev": {"mean": 1.62, "standard_deviation": 0.28, "sites": 5}, "notes_on_hse06": ["At all 5 sites it lies above the conduction edge, so charge 0 is at best metastable."]}, {"charges": "0/−1", "above_valence_edge_in_hse06_ev": {"mean": 2.64, "standard_deviation": 0.15, "sites": 5}, "below_conduction_edge_in_hse06_ev": {"mean": -0.53, "standard_deviation": 0.21, "sites": 5}, "above_valence_edge_by_site_in_hse06_ev": [2.48, 2.88, 2.61, 2.61, 2.59], "above_valence_edge_in_r2scan_ev": {"mean": 1.84, "standard_deviation": 0.16, "sites": 5}, "notes_on_hse06": ["At all 5 sites it lies above the conduction edge, so charge −1 is at best metastable."]}, {"charges": "−1/−2", "above_valence_edge_in_hse06_ev": {"mean": 2.88, "standard_deviation": 0.36, "sites": 5}, "below_conduction_edge_in_hse06_ev": {"mean": -0.77, "standard_deviation": 0.44, "sites": 5}, "above_valence_edge_by_site_in_hse06_ev": [2.27, 2.87, 2.97, 3.1, 3.18], "above_valence_edge_in_r2scan_ev": {"mean": 1.9, "standard_deviation": 0.3, "sites": 5}, "notes_on_hse06": ["At all 5 sites it lies above the conduction edge, so charge −2 is at best metastable."]}, {"charges": "−2/−3", "above_valence_edge_in_hse06_ev": {"mean": 2.33, "standard_deviation": 0.44, "sites": 5}, "below_conduction_edge_in_hse06_ev": {"mean": -0.22, "standard_deviation": 0.41, "sites": 5}, "above_valence_edge_by_site_in_hse06_ev": [3.05, 2.25, 2.35, 1.92, 2.07], "above_valence_edge_in_r2scan_ev": {"mean": 1.66, "standard_deviation": 0.39, "sites": 5}, "notes_on_hse06": ["At 4 of the 5 sites it lies above the conduction edge, so charge −3 is at best metastable.", "At 1 of the 5 sites neither charge is the lowest anywhere in the gap."]}, {"charges": "+1/−1", "above_valence_edge_in_hse06_ev": {"mean": 2.54, "standard_deviation": 0.14, "sites": 5}, "below_conduction_edge_in_hse06_ev": {"mean": -0.43, "standard_deviation": 0.18, "sites": 5}, "above_valence_edge_by_site_in_hse06_ev": [2.44, 2.69, 2.68, 2.46, 2.42], "above_valence_edge_in_r2scan_ev": {"mean": 1.73, "standard_deviation": 0.2, "sites": 5}, "notes_on_hse06": ["At all 5 sites it lies above the conduction edge, so charge −1 is at best metastable."]}, {"charges": "0/−2", "above_valence_edge_in_hse06_ev": {"mean": 2.76, "standard_deviation": 0.22, "sites": 5}, "below_conduction_edge_in_hse06_ev": {"mean": -0.65, "standard_deviation": 0.3, "sites": 5}, "above_valence_edge_by_site_in_hse06_ev": [2.37, 2.88, 2.79, 2.86, 2.89], "above_valence_edge_in_r2scan_ev": {"mean": 1.87, "standard_deviation": 0.22, "sites": 5}, "notes_on_hse06": ["At all 5 sites it lies above the conduction edge, so charge −2 is at best metastable."]}, {"charges": "−1/−3", "above_valence_edge_in_hse06_ev": {"mean": 2.6, "standard_deviation": 0.06, "sites": 5}, "below_conduction_edge_in_hse06_ev": {"mean": -0.5, "standard_deviation": 0.15, "sites": 5}, "above_valence_edge_by_site_in_hse06_ev": [2.66, 2.56, 2.66, 2.51, 2.63], "above_valence_edge_in_r2scan_ev": {"mean": 1.78, "standard_deviation": 0.09, "sites": 5}, "notes_on_hse06": ["At all 5 sites it lies above the conduction edge, so charge −3 is at best metastable."]}], "vertical_levels": [{"from_charge": "0", "to_charge": "+1", "above_valence_edge_in_hse06_ev": {"mean": 0.89, "standard_deviation": 0.15, "sites": 5}, "below_conduction_edge_in_hse06_ev": {"mean": 1.21, "standard_deviation": 0.16, "sites": 5}, "above_valence_edge_by_site_in_hse06_ev": [0.78, 1.09, 0.8, 1.01, 0.77]}, {"from_charge": "−1", "to_charge": "0", "above_valence_edge_in_hse06_ev": {"mean": 0.94, "standard_deviation": 0.26, "sites": 5}, "below_conduction_edge_in_hse06_ev": {"mean": 1.17, "standard_deviation": 0.31, "sites": 5}, "above_valence_edge_by_site_in_hse06_ev": [0.64, 0.92, 0.73, 1.25, 1.13]}, {"from_charge": "−2", "to_charge": "−1", "above_valence_edge_in_hse06_ev": {"mean": 1.02, "sites": 1}, "below_conduction_edge_in_hse06_ev": {"mean": 1.07, "sites": 1}, "above_valence_edge_by_site_in_hse06_ev": [null, 1.02, null, null, null], "notes_on_hse06": ["At 4 of the 5 sites there is no value, as a carrier lay away from the defect, the orbital nearest the gap wasn't the defect's, the changed state wasn't found on it, or a calculation failed. The mean leaves such sites out."]}, {"from_charge": "−2", "to_charge": "−3", "above_valence_edge_in_hse06_ev": {"mean": 3.31, "standard_deviation": 0.16, "sites": 3}, "below_conduction_edge_in_hse06_ev": {"mean": -1.24, "standard_deviation": 0.24, "sites": 3}, "above_valence_edge_by_site_in_hse06_ev": [null, 3.49, null, 3.18, 3.27], "notes_on_hse06": ["At 2 of the 5 sites there is no value, as a carrier lay away from the defect, the orbital nearest the gap wasn't the defect's, the changed state wasn't found on it, or a calculation failed. The mean leaves such sites out.", "At 3 of the 5 sites it lies within the conduction band."]}, {"from_charge": "−3", "to_charge": "−2", "above_valence_edge_in_hse06_ev": {"mean": 1.21, "standard_deviation": 0.51, "sites": 5}, "below_conduction_edge_in_hse06_ev": {"mean": 0.9, "standard_deviation": 0.49, "sites": 5}, "above_valence_edge_by_site_in_hse06_ev": [2.06, 1.25, 0.73, 0.94, 1.06]}], "u_by_charge_in_hse06_ev": {"0": {"mean": 0.19, "standard_deviation": 0.22, "sites": 5}, "−1": {"mean": 0.24, "standard_deviation": 0.34, "sites": 5}, "−2": {"mean": -0.55, "standard_deviation": 0.79, "sites": 5}}, "states_in_hse06": [{"charge": "+1", "sites_by_where_its_carriers_lie": {"on or beside the defect": 5}, "sites_where_it_is_the_lowest_of_the_charges_tried_somewhere_in_the_gap": 5, "sites_by_unpaired_electrons": {"2": 3, "0": 2}, "sites_by_element_with_most_spin": {"N": 3}, "sites_with_a_new_bond_between_anions": {"N–O": 5}, "spin_on_the_added_N_where_the_state_has_unpaired_electrons": {"mean": 1.16, "standard_deviation": 0.09, "sites": 3}, "bonds_of_the_added_N": {"In": {"mean_number": 1.8, "mean_length_angstrom": 2.36}, "O": {"mean_number": 1.4, "mean_length_angstrom": 1.34}}, "formation_energy_in_hse06_ev": {"mean": 1.13, "standard_deviation": 0.58, "sites": 5}, "formation_energy_in_r2scan_ev": {"mean": 1.81, "standard_deviation": 0.6, "sites": 5}}, {"charge": "0", "sites_by_where_its_carriers_lie": {"on or beside the defect": 5}, "sites_where_it_is_the_lowest_of_the_charges_tried_somewhere_in_the_gap": 0, "sites_by_unpaired_electrons": {"1": 5}, "sites_by_element_with_most_spin": {"N": 5}, "sites_with_a_new_bond_between_anions": {"N–O": 5}, "spin_on_the_added_N_where_the_state_has_unpaired_electrons": {"mean": 0.69, "standard_deviation": 0.06, "sites": 5}, "bonds_of_the_added_N": {"In": {"mean_number": 2.0, "mean_length_angstrom": 2.15}, "O": {"mean_number": 1.0, "mean_length_angstrom": 1.32}}, "formation_energy_in_hse06_ev": {"mean": 3.57, "standard_deviation": 0.43, "sites": 5}, "formation_energy_in_r2scan_ev": {"mean": 3.43, "standard_deviation": 0.48, "sites": 5}}, {"charge": "−1", "sites_by_where_its_carriers_lie": {"on or beside the defect": 5}, "sites_where_it_is_the_lowest_of_the_charges_tried_somewhere_in_the_gap": 0, "sites_by_unpaired_electrons": {"0": 5}, "sites_with_a_new_bond_between_anions": {"N–O": 5}, "bonds_of_the_added_N": {"In": {"mean_number": 3.0, "mean_length_angstrom": 2.18}, "O": {"mean_number": 1.0, "mean_length_angstrom": 1.48}}, "formation_energy_in_hse06_ev": {"mean": 6.2, "standard_deviation": 0.51, "sites": 5}, "formation_energy_in_r2scan_ev": {"mean": 5.27, "standard_deviation": 0.49, "sites": 5}}, {"charge": "−2", "sites_by_where_its_carriers_lie": {"on or beside the defect": 5}, "sites_where_it_is_the_lowest_of_the_charges_tried_somewhere_in_the_gap": 0, "sites_by_unpaired_electrons": {"1": 5}, "sites_by_element_with_most_spin": {"N": 5}, "spin_on_the_added_N_where_the_state_has_unpaired_electrons": {"mean": 0.85, "standard_deviation": 0.12, "sites": 5}, "bonds_of_the_added_N": {"In": {"mean_number": 3.4, "mean_length_angstrom": 2.2}}, "formation_energy_in_hse06_ev": {"mean": 9.08, "standard_deviation": 0.66, "sites": 5}, "formation_energy_in_r2scan_ev": {"mean": 7.17, "standard_deviation": 0.55, "sites": 5}}, {"charge": "−3", "sites_where_it_is_the_lowest_of_the_charges_tried_somewhere_in_the_gap": 0, "sites_by_unpaired_electrons": {"0": 5}, "bonds_of_the_added_N": {"In": {"mean_number": 3.8, "mean_length_angstrom": 2.14}}, "formation_energy_in_hse06_ev": {"mean": 11.41, "standard_deviation": 0.42, "sites": 5}, "formation_energy_in_r2scan_ev": {"mean": 8.83, "standard_deviation": 0.36, "sites": 5}}], "film": {"cells": 6, "atoms_in_a_cell": {"In": 42, "O": 63}, "atoms_of_all_its_cells_by_number_of_bonds_in_r2scan": {"In": {"4": 3, "5": 90, "6": 153, "7": 6}, "O": {"3": 90, "4": 288}}, "density_in_r2scan_rvv10_g_per_cm3": 7.04, "static_dielectric_constant_in_r2scan": 15.31, "electronic_dielectric_constant_in_r2scan": 4.63, "gap_in_hse06_ev": 2.12, "gap_in_r2scan_ev": 1.12, "cells_found_to_trap_one_hole_stably_with_nothing_added_in_hse06": "6 of 6", "level_of_that_hole_above_valence_edge_in_hse06_ev": {"mean": 0.68, "standard_deviation": 0.09, "sites": 6}, "cells_found_to_trap_one_electron_stably_with_nothing_added_in_hse06": "0 of 6"}, "run_times": ["a batch of r²SCAN relaxations in our DFT code, 232 runs (105 to 106 atoms): 16 to 1,318 s each on 16 vCPUs (AMD EPYC, Intel Xeon).", "a batch of r²SCAN single points in our DFT code, 6 runs (105 atoms): 11 to 14 s each on 16 vCPUs (AMD EPYC).", "a batch of HSE06 relaxations in our DFT code, 51 runs (2 to 106 atoms): 13 to 869 s each on 16 vCPUs (AMD EPYC).", "a batch of HSE06 single points in our DFT code, 12 runs (105 to 106 atoms): 35 to 1,258 s each on 16 vCPUs (AMD EPYC)."]}